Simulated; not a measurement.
{"series": "recombinative desorption, as the reaction changes (crystal: diamond; face: (111); cover of the other sites: H; site: two neighbouring top atoms)", "what_changes": "the reaction", "about": "These values are gathered from the members' own records, and the series may have further members that aren't given here. A pair of members is compared in the methods that have both. The methods disagree on it if two put it in opposite orders, each by more than any stated margin, and it's otherwise too close to tell if one is within that margin. Signs are counted likewise. A percentage is null where the mean size is within the margin. Agreement between methods doesn't show that they're right.", "quantities": [{"quantity": "the barrier from the lowest earlier minimum on the surface to the saddle, in eV", "methods_and_checks": ["Plane-wave PAW DFT on slabs in VASP 6.6.1, with no zero-point terms. A learned potential proposed the structures, r²SCAN+rVV10 converged them, and any other method is a single point on those. This sort of step missed our check against measurements. Against 6 measured barriers to the desorption of H₂ from Si, Ge and diamond, and of HCl and HBr from Ge, with zero-point terms added and the lowest of our mechanisms for each, r²SCAN+rVV10 was off by 0.33 eV on average (15% of their mean size), and too high in 4. On the same structures the error was 0.34 eV (15%) in HSE06-D3(BJ), 0.43 eV (19%) in rev-vdW-DF2, 0.49 eV (21%) in RPBE. Of 8 differences over 0.3 eV between those cases, r²SCAN+rVV10 had the right sign in 8, and was off by 0.63 eV (39%) on average. Most of the references rest on desorption peaks with an assumed prefactor, and are uncertain by about 15%. The largest misses, on diamond, are each for one mechanism. These checks, and any counts of repeated searches, are from calculations in our DFT code, another code. On our DFT code's structures for 81 cases, VASP's barriers and energies differed from that code's by a mean 0.016 eV in r²SCAN+rVV10 (1.4% of their mean size), by 0.009 eV or less in HSE06-D3(BJ) and RPBE (under 1%), and by 0.031 eV in rev-vdW-DF2 (3%). In the 38 quickest of 64 cases that were repeated whole, r²SCAN+rVV10's values differed by a median 0.013 eV (1%). But three of those searches ended with another path or site, and had values up to fourfold, or 1.5 eV, apart. RPBE has no dispersion term, so can put a state that dispersion binds, as it does a large adsorbed molecule, far too high. The methods' agreement is therefore also counted without it."], "members": [{"member": "Br* + H* → HBr(g), at two neighbouring top atoms (C–Br and C–H)", "note": "No saddle was found, and the barrier is unknown."}, {"member": "CH₃* + H* → CH₄(g), at two neighbouring top atoms (C–CH₃ and C–H)", "note": "Its own record lists a doubt.", "r²SCAN+rVV10": 3.61, "HSE06-D3(BJ)": 3.89, "rev-vdW-DF2": 3.74, "RPBE": 3.3}, {"member": "Cl* + H* → HCl(g), at two neighbouring top atoms (C–Cl and C–H)", "note": "Its value was withheld."}, {"member": "F* + H* → HF(g), at two neighbouring top atoms (C–F and C–H)", "note": "No path was found."}, {"member": "H* + H* → H₂(g), at two neighbouring top atoms (C–H and C–H)", "note": "Its own record lists a doubt.", "r²SCAN+rVV10": 4.2, "HSE06-D3(BJ)": 4.48, "rev-vdW-DF2": 4.04, "RPBE": 4.05}], "agreement": {"margin": 0.03, "all methods but RPBE": {"on_each_member's_sign": {"agree": 2, "disagree": 0}, "on_each_pair's_order": {"agree": 1, "disagree": 0}}, "all methods": {"on_each_member's_sign": {"agree": 2, "disagree": 0}, "on_each_pair's_order": {"agree": 1, "disagree": 0}}, "HSE06-D3(BJ) against r²SCAN+rVV10": {"on_each_member's_sign": {"agree": 2, "disagree": 0}, "on_each_pair's_order": {"agree": 1, "disagree": 0}, "mean_difference": 0.28, "mean_absolute_difference_as_percent_of_the_mean_size": 7.2, "mean_absolute_difference_in_changes_between_members_as_percent_of_their_mean_size": 0.0}, "rev-vdW-DF2 against r²SCAN+rVV10": {"on_each_member's_sign": {"agree": 2, "disagree": 0}, "on_each_pair's_order": {"agree": 1, "disagree": 0}, "mean_difference": -0.015, "mean_absolute_difference_as_percent_of_the_mean_size": 3.7, "mean_absolute_difference_in_changes_between_members_as_percent_of_their_mean_size": 49.2}, "RPBE against r²SCAN+rVV10": {"on_each_member's_sign": {"agree": 2, "disagree": 0}, "on_each_pair's_order": {"agree": 1, "disagree": 0}, "mean_difference": -0.23, "mean_absolute_difference_as_percent_of_the_mean_size": 5.9, "mean_absolute_difference_in_changes_between_members_as_percent_of_their_mean_size": 27.1}}}, {"quantity": "the largest rise on the whole way from the reactants to the products, any desorption included, in eV", "methods_and_checks": ["Plane-wave PAW DFT on slabs in VASP 6.6.1, with no zero-point terms. A learned potential proposed the structures, r²SCAN+rVV10 converged them, and any other method is a single point on those. This sort of step missed our check against measurements. Against 6 measured barriers to the desorption of H₂ from Si, Ge and diamond, and of HCl and HBr from Ge, with zero-point terms added and the lowest of our mechanisms for each, r²SCAN+rVV10 was off by 0.33 eV on average (15% of their mean size), and too high in 4. On the same structures the error was 0.34 eV (15%) in HSE06-D3(BJ), 0.43 eV (19%) in rev-vdW-DF2, 0.49 eV (21%) in RPBE. Of 8 differences over 0.3 eV between those cases, r²SCAN+rVV10 had the right sign in 8, and was off by 0.63 eV (39%) on average. Most of the references rest on desorption peaks with an assumed prefactor, and are uncertain by about 15%. The largest misses, on diamond, are each for one mechanism. These checks, and any counts of repeated searches, are from calculations in our DFT code, another code. On our DFT code's structures for 81 cases, VASP's barriers and energies differed from that code's by a mean 0.016 eV in r²SCAN+rVV10 (1.4% of their mean size), by 0.009 eV or less in HSE06-D3(BJ) and RPBE (under 1%), and by 0.031 eV in rev-vdW-DF2 (3%). In the 38 quickest of 64 cases that were repeated whole, r²SCAN+rVV10's values differed by a median 0.013 eV (1%). But three of those searches ended with another path or site, and had values up to fourfold, or 1.5 eV, apart. RPBE has no dispersion term, so can put a state that dispersion binds, as it does a large adsorbed molecule, far too high. The methods' agreement is therefore also counted without it."], "members": [{"member": "Br* + H* → HBr(g), at two neighbouring top atoms (C–Br and C–H)", "note": "No saddle was found, and the barrier is unknown."}, {"member": "CH₃* + H* → CH₄(g), at two neighbouring top atoms (C–CH₃ and C–H)", "note": "Its own record lists a doubt.", "r²SCAN+rVV10": 3.61, "HSE06-D3(BJ)": 3.89, "rev-vdW-DF2": 3.74, "RPBE": 3.3}, {"member": "Cl* + H* → HCl(g), at two neighbouring top atoms (C–Cl and C–H)", "note": "Its value was withheld."}, {"member": "F* + H* → HF(g), at two neighbouring top atoms (C–F and C–H)", "note": "No path was found."}, {"member": "H* + H* → H₂(g), at two neighbouring top atoms (C–H and C–H)", "note": "Its own record lists a doubt.", "r²SCAN+rVV10": 4.2, "HSE06-D3(BJ)": 4.48, "rev-vdW-DF2": 4.25, "RPBE": 4.05}], "agreement": {"margin": 0.03, "all methods but RPBE": {"on_each_member's_sign": {"agree": 2, "disagree": 0}, "on_each_pair's_order": {"agree": 1, "disagree": 0}}, "all methods": {"on_each_member's_sign": {"agree": 2, "disagree": 0}, "on_each_pair's_order": {"agree": 1, "disagree": 0}}, "HSE06-D3(BJ) against r²SCAN+rVV10": {"on_each_member's_sign": {"agree": 2, "disagree": 0}, "on_each_pair's_order": {"agree": 1, "disagree": 0}, "mean_difference": 0.28, "mean_absolute_difference_as_percent_of_the_mean_size": 7.2, "mean_absolute_difference_in_changes_between_members_as_percent_of_their_mean_size": 0.0}, "rev-vdW-DF2 against r²SCAN+rVV10": {"on_each_member's_sign": {"agree": 2, "disagree": 0}, "on_each_pair's_order": {"agree": 1, "disagree": 0}, "mean_difference": 0.09, "mean_absolute_difference_as_percent_of_the_mean_size": 2.3, "mean_absolute_difference_in_changes_between_members_as_percent_of_their_mean_size": 13.6}, "RPBE against r²SCAN+rVV10": {"on_each_member's_sign": {"agree": 2, "disagree": 0}, "on_each_pair's_order": {"agree": 1, "disagree": 0}, "mean_difference": -0.23, "mean_absolute_difference_as_percent_of_the_mean_size": 5.9, "mean_absolute_difference_in_changes_between_members_as_percent_of_their_mean_size": 27.1}}}, {"quantity": "the reaction energy, in eV", "methods_and_checks": ["Plane-wave PAW DFT on slabs in VASP 6.6.1, with no zero-point terms. A learned potential proposed the structures, r²SCAN+rVV10 converged them, and any other method is a single point on those. This sort of step missed our check against measurements. Against 6 measured barriers to the desorption of H₂ from Si, Ge and diamond, and of HCl and HBr from Ge, with zero-point terms added and the lowest of our mechanisms for each, r²SCAN+rVV10 was off by 0.33 eV on average (15% of their mean size), and too high in 4. On the same structures the error was 0.34 eV (15%) in HSE06-D3(BJ), 0.43 eV (19%) in rev-vdW-DF2, 0.49 eV (21%) in RPBE. Of 8 differences over 0.3 eV between those cases, r²SCAN+rVV10 had the right sign in 8, and was off by 0.63 eV (39%) on average. Most of the references rest on desorption peaks with an assumed prefactor, and are uncertain by about 15%. The largest misses, on diamond, are each for one mechanism. These checks, and any counts of repeated searches, are from calculations in our DFT code, another code. On our DFT code's structures for 81 cases, VASP's barriers and energies differed from that code's by a mean 0.016 eV in r²SCAN+rVV10 (1.4% of their mean size), by 0.009 eV or less in HSE06-D3(BJ) and RPBE (under 1%), and by 0.031 eV in rev-vdW-DF2 (3%). In the 38 quickest of 64 cases that were repeated whole, r²SCAN+rVV10's values differed by a median 0.013 eV (1%). But three of those searches ended with another path or site, and had values up to fourfold, or 1.5 eV, apart. RPBE has no dispersion term, so can put a state that dispersion binds, as it does a large adsorbed molecule, far too high. The methods' agreement is therefore also counted without it."], "members": [{"member": "Br* + H* → HBr(g), at two neighbouring top atoms (C–Br and C–H)", "note": "Its own record lists a doubt.", "r²SCAN+rVV10": 3.58, "HSE06-D3(BJ)": 3.8, "rev-vdW-DF2": 3.8, "RPBE": 2.91}, {"member": "CH₃* + H* → CH₄(g), at two neighbouring top atoms (C–CH₃ and C–H)", "note": "Its own record lists a doubt.", "r²SCAN+rVV10": 3.14, "HSE06-D3(BJ)": 3.37, "rev-vdW-DF2": 3.36, "RPBE": 2.44}, {"member": "Cl* + H* → HCl(g), at two neighbouring top atoms (C–Cl and C–H)", "note": "Its own record lists a doubt.", "r²SCAN+rVV10": 3.52, "HSE06-D3(BJ)": 3.69, "rev-vdW-DF2": 3.73, "RPBE": 2.88}, {"member": "F* + H* → HF(g), at two neighbouring top atoms (C–F and C–H)", "note": "Its own record lists a doubt.", "r²SCAN+rVV10": 3.5, "HSE06-D3(BJ)": 3.56, "rev-vdW-DF2": 3.64, "RPBE": 3.02}, {"member": "H* + H* → H₂(g), at two neighbouring top atoms (C–H and C–H)", "note": "Its own record lists a doubt.", "r²SCAN+rVV10": 4.12, "HSE06-D3(BJ)": 4.38, "rev-vdW-DF2": 4.25, "RPBE": 3.86}], "agreement": {"margin": 0.03, "all methods but RPBE": {"on_each_member's_sign": {"agree": 5, "disagree": 0}, "on_each_pair's_order": {"agree": 9, "disagree": 0, "too_close_to_tell": 1}}, "all methods": {"on_each_member's_sign": {"agree": 5, "disagree": 0}, "on_each_pair's_order": {"agree": 7, "disagree": 2, "too_close_to_tell": 1}}, "HSE06-D3(BJ) against r²SCAN+rVV10": {"on_each_member's_sign": {"agree": 5, "disagree": 0}, "on_each_pair's_order": {"agree": 9, "disagree": 0, "too_close_to_tell": 1}, "mean_difference": 0.188, "mean_absolute_difference_as_percent_of_the_mean_size": 5.3, "mean_absolute_difference_in_changes_between_members_as_percent_of_their_mean_size": 22.5}, "rev-vdW-DF2 against r²SCAN+rVV10": {"on_each_member's_sign": {"agree": 5, "disagree": 0}, "on_each_pair's_order": {"agree": 9, "disagree": 0, "too_close_to_tell": 1}, "mean_difference": 0.184, "mean_absolute_difference_as_percent_of_the_mean_size": 5.2, "mean_absolute_difference_in_changes_between_members_as_percent_of_their_mean_size": 12.7}, "RPBE against r²SCAN+rVV10": {"on_each_member's_sign": {"agree": 5, "disagree": 0}, "on_each_pair's_order": {"agree": 7, "disagree": 1, "too_close_to_tell": 2}, "mean_difference": -0.55, "mean_absolute_difference_as_percent_of_the_mean_size": 15.4, "mean_absolute_difference_in_changes_between_members_as_percent_of_their_mean_size": 52.5}}}]}